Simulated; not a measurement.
{"formula": "ThTaN3", "space_group": "Pm-3m", "property": "band gap under pressure", "method": {"name": "r²SCAN, from cells of slightly less and more volume with the shape and atoms relaxed, at 0 K", "program": "dft", "known_error": "In our tests of r²SCAN on nine mostly stiff crystals without moments, the gap's dE/d ln V was on average 1.0 eV from the measured one and its dE/dP 7 meV per GPa, though a soft crystal's error per GPa can be many times that."}, "notes": ["The remaining notes are on the crystal's structure and ground state.", "A real form can lie above another if it is made at high pressure or temperature. DFT can also misrank two forms, as r²SCAN puts rutile above anatase, and hcp Co above bcc.", "The ground state's two gaps alone don't show whether spin–orbit coupling has inverted the bands.", "With spin–orbit coupling a gap in r²SCAN is usually too narrow, unless the bands are inverted, so it needn't be nearer the real one than the gap without."], "caution": "Some of these results are doubtful; see the notes after them.", "values": {"gap_slope_with_pressure_meV_per_GPa": -7.6, "gap_slope_with_log_volume_eV": 1.97, "least_direct_gap_slope_with_log_volume_eV": 1.97, "hydrostatic_bulk_modulus_GPa": 259}, "structure": {"cell": {"a": 4.044}, "sites": [["Th", "1a", 0, 0, 0], ["Ta", "1b", 0.5, 0.5, 0.5], ["N", "3c", 0, 0.5, 0.5]], "relaxed_in": "r²SCAN", "starting_structure": "a calculated one from the Materials Project"}, "ground_state": {"method": "r²SCAN", "program": "dft", "energy_above_hull_meV_per_atom": 227, "band_gap_eV": 0.4, "band_gap_with_spin_orbit_eV": 0.13, "magnetic_order": "none"}, "notes_on_the_results": {"notes": ["With 1% less and more volume (steps of 0.01 in ln V), and the shape and atoms relaxed, the pressure changes by +2.64 and −2.53 GPa, which is a bulk modulus of 259 GPa.", "The r²SCAN gap changes by −20 meV when squeezed and by +19 meV when stretched, so dE/d ln V is 1.97 eV and dE/dP is −7.6 meV per GPa.", "The gap stays direct, so the least direct gap has nearly the same slope.", "Spin–orbit coupling more than halves the gap in r²SCAN, so these values, which leave it out, may be far off.", "The remaining notes are on the crystal's structure and ground state.", "The crystal lies 227 meV per atom above another structure of this formula, one from the Materials Project in space group Pnma.", "In r²SCAN, a gap as narrow as this crystal's is often half the real one, or less."]}, "run_times": {"this_property": ["r²SCAN relaxation in a fixed cell, 3 runs (5 atoms, 9×9×9 k-mesh, 1 step): 7 to 8 s each on 4 vCPUs (AMD EPYC), summing to 22 s.", "r²SCAN single point with band energies, 3 runs (5 atoms, 500 k-points): from 6 s (bands at 19 k-points) to 7 s (bands at 36 k-points) on 4 vCPUs (AMD EPYC), summing to 19 s.", "Together these used 2.7 vCPU-minutes."]}}